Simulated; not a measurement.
{"formula": "Zn2SnO4", "space_group": "P4_122", "property": "a dopant's or impurity's charge states, levels and formation energy", "of": {"defect": "Al on Zn's site", "site": ["Zn", "4a", 0, 0.225, 0]}, "series": ["Guests on Zn's site in Zn2SnO4 (P4_122)", "Al on Zn's site in different crystals"], "results": {"r²SCAN": {"method": {"name": "r²SCAN supercell at one k-point, searched from several starting structures in PBEsol, corrected for its size, and set against HSE06's band edges, with the energies of the states that are stable or nearly so from a larger supercell of 280 atoms", "program": "VASP 6.6.1 for the supercells and the alignment of the band edges, and our DFT code for the host's permittivities, gap in HSE06 and competing phases, with our own scripts for the search, the relaxations and the size correction", "known_error": "As it's run here, 16 levels of single donors were 0.12 eV from measured ones on average, or 39% of their mean depth. It gave no value for 4 more, which may be the harder ones. The tests of the method as it's run here weren't blind: the calculation, and our rules for which values count, were refined after results on those cases had been seen, though nothing was fitted to them. With earlier builds and no larger supercell, a blind test missed our pass mark on 20 donors, whose depths were 0.15 eV from measured ones on average (75% of the mean depth). Formation energies were checked only for 8 interstitial 3d metals in Si, and were 0.43 eV (16%) from measured ones on average, and mostly too low.", "formation_energies": "They are VASP's, all raised by 0.08 eV, which is our DFT code's difference from it on single points at a charge of +1, each with its own elements. That is because VASP's PAW files here are lighter."}, "values": {"host_band_gap_in_HSE06_eV": 3.27, "stable_charges": [1, 0], "further_charges_may_be_stable": true, "transition_levels": [{"charges": "+1/0", "rests_on": "a hydrogen-like model with r²SCAN's band mass", "above_valence_band_eV": 3.24, "below_conduction_band_eV": 0.03, "kind": "shallow donor"}], "formation_energy_with_fermi_level_at_valence_band_top_eV": {"+1": -2.63, "0": 0.61}, "formation_energy_with_fermi_level_in_mid_gap_eV": -1.0, "growth_for_these_energies": {"favours_the_defect": "most", "chemical_potentials_from_elements_at_0_K_eV": {"Al": -4.29, "Zn": -0.48}, "in_equilibrium_with": ["the phases into which the crystal would decompose, in its place", "elemental Sn", "solid ZnO from the Materials Project", "solid SnO₂ from the Materials Project", "solid ZnAl₂O₄ from the Materials Project"]}}, "bader_charges": {"method": "Bader's partition of r²SCAN's density in our DFT code, on VASP's structures and spins, in units of e. They are usually much smaller than formal charges.", "by_the_cell's_charge": {"+1": {"guest": 2.59, "atom_that_it_replaces": 1.35, "nearest_neighbours": [{"element": "O", "count": 6, "mean_charge": -1.41, "in_the_perfect_crystal": -1.31}]}}}, "second_code": {"method": "Our DFT code repeated the stable states in r²SCAN as single points on VASP's structures and spins, with its own PAW files and its own energies of the elements. It then searched each for a lower electronic state, with the spin free and the atoms held. The structures, the band edges, any change in a larger supercell and any hydrogen-like estimate are taken from the first calculation, so those aren't checked.", "formation_energy_from_the_elements_in_mid_gap": {"VASP_eV": -4.89, "dft_eV": -4.81, "difference_as_percent": 1.6}, "search_by_charge": {"+1": "It found no state more than 0.05 eV lower."}}}, "HSE06": {"method": {"name": "HSE06 supercell at one k-point, with the atoms relaxed from where r²SCAN left them after a search in PBEsol, and corrected for its size, with r²SCAN's changes of energy in a larger supercell of 280 atoms", "program": "Our DFT code, after the semilocal runs in VASP 6.6.1, with our own scripts for the search, the relaxations and the size correction", "known_error": "As it's run here, 19 levels of single donors were 0.10 eV from measured ones on average, or 32% of their mean depth. It gave no value for 1 more, which may be the harder ones. The tests of the method as it's run here weren't blind: the calculation, and our rules for which values count, were refined after results on those cases had been seen, though nothing was fitted to them. With an earlier build of VASP, no larger supercell and the atoms held, a blind test missed our pass mark on 20 donors, whose depths were 0.13 eV from measured ones on average (59% of the mean depth)."}, "values": {"host_band_gap_eV": 3.31, "stable_charges": [1, 0], "further_charges_may_be_stable": true, "transition_levels": [{"charges": "+1/0", "rests_on": "a hydrogen-like model with r²SCAN's band mass", "above_valence_band_eV": 3.28, "below_conduction_band_eV": 0.03, "kind": "shallow donor"}]}}, "DD-RSH-CAM": {"method": {"name": "DD-RSH-CAM supercell at one k-point, with the atoms relaxed from where r²SCAN left them after a search in PBEsol, and corrected for its size, with r²SCAN's changes of energy in a larger supercell of 280 atoms", "program": "Our DFT code, after the semilocal runs in VASP 6.6.1, with our own scripts for the search, the relaxations and the size correction", "known_error": "As it's run here, 20 levels of single donors were 0.15 eV from measured ones on average, or 50% of their mean depth, and mostly too deep. The tests of the method as it's run here weren't blind: the calculation, and our rules for which values count, were refined after results on those cases had been seen, though nothing was fitted to them. With an earlier build of VASP, no larger supercell and the atoms held, a blind test missed our pass mark on 17 donors, whose depths were 0.19 eV from measured ones on average (79% of the mean depth)."}, "values": {"host_band_gap_eV": 4.78, "stable_charges": [1, 0], "further_charges_may_be_stable": true, "transition_levels": [{"charges": "+1/0", "rests_on": "a hydrogen-like model with r²SCAN's band mass", "above_valence_band_eV": 4.75, "below_conduction_band_eV": 0.03, "kind": "shallow donor"}]}}}, "agreement": "The functionals r²SCAN, HSE06 and DD-RSH-CAM agree that this defect can turn positive (a donor level), and that it is stable at a charge of +1 and 0. A level counts here however deep it is, and needn't dope the crystal. Further charges may be stable in each. The one level that can be compared is (+1/0): r²SCAN, HSE06 and DD-RSH-CAM make it shallow by the same hydrogen-like model, and differ by under 1% of the gap. These results aren't independent: the hybrids start from r²SCAN's structures and spins, or from each other's, and try no other charge, and r²SCAN takes HSE06's band edges.", "formation_energy_from_the_elements_in_mid_gap": {"about": "The guest comes from its element at 0 K, and any atom that it replaces returns to its own, so no compound limits their chemical potentials. The Fermi level is in the middle of HSE06's gap, and each method has its own lowest charge there. The elements have r²SCAN's structures and magnetic orders in each method, but for weak moments and moves worth under 0.05 eV, and any change that r²SCAN found in a larger supercell is added in each. Unless it's noted otherwise, the r²SCAN and rev-vdW-DF2 values are VASP's, shifted by our DFT code's difference from it on single points in r²SCAN. The HSE06 value comes from the same code and supercells as its levels, with no dispersion forces. The rev-vdW-DF2 value comes from single points in VASP on r²SCAN's structures and spins, at each charge within 0.5 eV of the lowest in r²SCAN. HSE06's and rev-vdW-DF2's formation energies haven't been checked against measurements.", "r²SCAN": {"program": "VASP, shifted towards our DFT code", "charge": 1, "energy_eV": -4.81}, "HSE06": {"program": "our DFT code", "charge": 1, "energy_eV": -4.77, "by_charge_with_fermi_level_at_valence_band_top_eV": {"+1": -6.43}}, "rev-vdW-DF2": {"program": "VASP, shifted towards our DFT code", "charge": 1, "energy_eV": -4.88}, "agreement": {"on_the_sign": "they agree", "spread_eV": 0.11, "spread_as_percent_of_the_mean_size": 2}}, "explaining_quantities": {"about": "These are for the first supercell, and the charges that came out stable, except those whose energy is only an estimate. Each functional relaxes from the last one's structure, and stops once it's predicted to gain under 8 meV more (16 in r²SCAN, after its first step), so distances may be a few hundredths of an Å off its own minimum, or still the last one's. One k-point can split bonds that should be equal, by as much as 6% for a soft centre in a narrow gap, and so a splitting of that size doesn't show a real distortion. A guest's move off its site may be false too. Orbitals are Kohn–Sham ones at the supercell's one k-point, which misses the band edges, and count from that functional's own valence-band top with no correction for the cell's charge, so they aren't transition levels. The nearest atoms needn't all be bonded.", "host_band_edges_on_r²SCAN's_structure_with_the_mean_potentials_aligned": {"r²SCAN": {"valence_band_top_eV": 0.0, "conduction_band_bottom_eV": 2.01}, "HSE06": {"valence_band_top_eV": -0.96, "conduction_band_bottom_eV": 2.31}}, "host_static_permittivity_in_r²SCAN_principal_values": [10.9, 10.9, 10.9], "r²SCAN": {"moments_and_shares": "within VASP's atomic spheres", "nearest_atoms_of_the_replaced_atom_Å": {"O": [2.05, 2.05, 2.11, 2.11, 2.22, 2.22]}, "by_charge": {"+1": {"nearest_atoms_Å": {"O": [1.9, 1.9, 1.94, 1.94, 2.01, 2.01]}, "guest_off_its_site_Å": 0.08, "largest_move_of_a_host_atom_Å": 0.2, "the_cell's_moment_μB": 0, "highest_filled_orbital": {"eV": -0.08, "percent_on_the_guest": 0}, "lowest_empty_orbital": {"eV": 2.65, "percent_on_the_guest": 0}}}}, "HSE06": {"moments_and_shares": "Hirshfeld's and Voronoi's, in our DFT code", "nearest_atoms_of_the_replaced_atom_Å": {"O": [2.05, 2.05, 2.11, 2.11, 2.22, 2.22]}, "by_charge": {"+1": {"nearest_atoms_Å": {"O": [1.91, 1.91, 1.95, 1.95, 2.01, 2.01]}, "guest_off_its_site_Å": 0.06, "largest_move_of_a_host_atom_Å": 0.19, "the_cell's_moment_μB": 0, "highest_filled_orbital": {"eV": -0.04, "percent_on_the_guest": 0}, "lowest_empty_orbital": {"eV": 3.96, "percent_on_the_guest": 0}}}}, "DD-RSH-CAM": {"moments_and_shares": "Hirshfeld's and Voronoi's, in our DFT code", "nearest_atoms_of_the_replaced_atom_Å": {"O": [2.05, 2.05, 2.12, 2.12, 2.22, 2.22]}, "by_charge": {"+1": {"nearest_atoms_Å": {"O": [1.9, 1.9, 1.94, 1.94, 2.01, 2.01]}, "guest_off_its_site_Å": 0.06, "largest_move_of_a_host_atom_Å": 0.19, "the_cell's_moment_μB": 0, "highest_filled_orbital": {"eV": -0.03, "percent_on_the_guest": 0}, "lowest_empty_orbital": {"eV": 5.45, "percent_on_the_guest": 0}}}}}, "structure": {"host": {"relaxed_in": "r²SCAN", "relaxed_by": "our DFT code", "cell": {"a": 6.133, "c": 8.615}, "sites": [["Zn", "4a", 0, 0.225, 0], ["Zn", "4c", 0.2538, 0.2538, 0.375], ["Sn", "4b", 0.5, 0.2339, 0], ["O", "8d", 0.0103, 0.2554, 0.7561], ["O", "8d", 0.2574, 0.4776, 0.9901]], "starting_structure": "a calculated one from the Alexandria database"}, "defect_in_r²SCAN": {"supercell_vectors_Å": [[6.133, 6.133, -8.615], [6.133, -6.133, -8.615], [-6.133, 6.133, -8.615]], "the_16_nearest_atoms_from_the_guest_by_charge_Å": {"+1": [["O", -1.41, -1.27, 0.01], ["O", 1.42, -1.27, -0.01], ["O", -0.02, 0.12, 1.94], ["O", 0.03, 0.12, -1.94], ["O", 1.44, 1.4, -0.07], ["O", -1.44, 1.4, 0.06], ["Zn", -1.38, -1.45, 2.17], ["Zn", 1.38, -1.45, -2.17], ["Sn", -3.05, -0.02, -0.01], ["Sn", 3.06, -0.02, 0.01], ["Sn", -1.43, 1.62, 2.16], ["Sn", 1.43, 1.63, -2.17], ["Zn", 1.54, -2.99, 1.07], ["Zn", -1.54, -2.99, -1.07], ["O", -2.9, 0.12, 2.06], ["O", 2.9, 0.13, -2.06]]}}}, "notes": {"on all the methods": ["Charges from +1 to −1 were calculated, in a supercell of 112 atoms whose images lie 12.2 Å apart. There, at one mean-value k-point, away from Γ, VASP relaxed 26 defect structures with PBEsol, and then, with r²SCAN, the best at each charge that the defect held. A relaxation stops, often at its first step in the second functional, once it is predicted to gain under 4 meV more in the first or 8 meV in the second (16 after its first step), and that gain is counted. One that runs out of steps may have up to 50 meV left. The size correction (after Kumagai and Oba) uses a static permittivity of 10.9. Of the structures in PBEsol, 4 began from random distortions on the reported site, at a charge of +1. Where PBEsol left other forms near the best there, the lowest few were relaxed in r²SCAN too. That stage found no clearly lower state that is counted. Each of two sites of Zn had its own search through the charges. The numbers here are for the site Zn1, on which the defect costs least in r²SCAN, to within 0.05 eV, at a charge of +1.", "At a charge of −1 the extra electrons spread widely from each of the search's usual starting structures that settled in PBEsol, whose conduction band lies too low. So four distorted starting structures were relaxed again at a k-point where that band lies 0.85 eV higher. None gave a settled structure with those electrons localised in the gap. A DX centre isn't ruled out.", "The levels on the other site are only for information, and are from r²SCAN's energies in the first supercell, counted from HSE06's valence-band top. On Zn2 it costs 0.46 eV more in mid-gap, and has (+1/0) shallow, about 0.028 eV from the conduction-band bottom by a hydrogen-like model.", "Only the nearest neighbours are listed, so longer bonds may be left out.", "An element's sites are numbered in the order in which the structure lists them.", "Every value leaves out spin–orbit coupling, which in r²SCAN hardly changes the host's gap.", "The host was relaxed with its symmetry kept. On a coarser k-mesh that both codes took, VASP's gap with the supercell's PAW files differs from our DFT code's in HSE06 by −0.052 eV (−1.6%), and in DD-RSH-CAM by −0.070 eV (−1.5%). The conduction-band bottom is set by our DFT code's gap, so depths below it from VASP's cells would change by as much against VASP's own.", "DD-RSH-CAM's share of exact exchange comes from the electronic permittivity in r²SCAN, and wasn't made self-consistent. Fitted to the screening in the random-phase approximation on r²SCAN's bands, its inverse range is 1.46 Å⁻¹.", "The search can still miss a lower structure. In 91 settled defects of a random sample, twelve further random starting structures at each charge that they held lowered the least energy at some Fermi level by over 0.1 eV in 11, in r²SCAN's first supercell. The median of those falls was 0.4 eV (17% of the gap), and the largest 1.9 eV. Counting unstable charges too, 27 of 424 states fell by over 0.1 eV. This record's values include no such further random structures.", "To scale any error here, 0.1 eV is 3.1% of this crystal's gap in HSE06. The tests and other runs of ours that the methods' notes cite mostly used earlier builds of the programs."], "on r²SCAN": ["Aligned by the mean electrostatic potential, HSE06's valence-band top lies 0.96 eV below r²SCAN's, and its conduction-band bottom 0.30 eV above r²SCAN's, whose gap is 2.01 eV with the supercell's settings. Unless it is said below, a deep level stays put while those edges move, so its depth changes by that edge's shift.", "With r²SCAN, VASP also relaxed the states that are stable or nearly so in a larger supercell, of 280 atoms whose images lie 16.2 Å apart, and corrected them likewise. That changed their energies by −0.02 eV at +1. The results include those changes, while the structures are the first cell's. Any other charge takes the change of the nearest one that was repeated. Counting from the valence-band top, the first cell alone gave (+1/0) shallow, about 0.028 eV from the conduction-band bottom by a hydrogen-like model.", "The level (+1/0) is shallow: no deeper state of its electron was found by a search that began in PBEsol, and a hydrogen-like model with a calculated band mass of 0.25 free-electron masses binds it by roughly 0.028 eV.", "At a charge of +1, it has 6 O at 1.90 to 2.01 Å, where Zn had 6 O at 2.05 to 2.21 Å.", "These energies put the crystal 7 meV per atom above its competing phases of other formulas, which is within the functional's error, so it is taken as level with them, which narrows the chemical potentials' range or fixes them.", "O₂ is taken as no richer than at 1000 K and 1 bar, and all else is at 0 K. With the Fermi level less than 2.63 eV above the valence-band top its energy is below zero, so it would form until it had pushed the Fermi level back.", "HSE06 often makes so wide a gap too narrow, by a few tenths of an eV or, in the widest, by over 2 eV, so levels may lie further from one edge or both than is given, and one just inside the true gap may be missed. The edges' error also passes into the formation energies of charged states, and of those with a shallow or localised carrier.", "The chemical potentials rest on energies at 0 K in r²SCAN, by our DFT code, of the elements, the host and any competing phases, each relaxed within its symmetry and searched for lower magnetic states in small cells. Those phases were picked from lists of known and predicted crystals by earlier calculations and learned potentials' estimates, so one may have been missed. Unmeasured cells that seem to be only the host with a little of the guest weren't counted."], "on HSE06": ["Our DFT code then relaxed the perfect cell and two of the defect's structures in HSE06, on the same lattice. The perfect cell's atoms moved by up to 0.02 Å, which gained 0.13 eV, and the defect's structures were given the same moves beforehand. The valence-band top and the gap of 3.31 eV are HSE06's by our DFT code for the crystal's own cell, whose atoms were relaxed likewise, but on a k-mesh and with its symmetry kept. That widened the gap by 0.04 eV.", "At each structure's end our DFT code searched for a lower electronic state, with the net spin free. The atoms were held in that search, so it can miss a state that is lower only once they have moved. For the states that count it found none more than 0.03 eV lower.", "With r²SCAN, VASP also relaxed the states that are stable or nearly so in a larger supercell, of 280 atoms whose images lie 16.2 Å apart, and corrected them likewise. That changed their energies by −0.02 eV at +1. HSE06 wasn't run in that cell, and its energies at those charges are given the same changes. Any other charge takes the change of the nearest one that was repeated.", "As the Fermi level rises through the gap, the defect's charge goes from +1 to 0. (+1/0) is shallow: no deeper state of its electron was found, and a hydrogen-like model with a calculated band mass of 0.25 free-electron masses binds it by roughly 0.028 eV. No negative state was found to be stable in the gap.", "Counting from the valence-band top, the study from r²SCAN's energies, in HSE06's gap of 3.27 eV on r²SCAN's structure, has (+1/0) shallow, about 0.028 eV from the conduction-band bottom by a hydrogen-like model.", "At a charge of +1, it has 6 O at 1.91 to 2.01 Å, where Zn had 6 O at 2.05 to 2.21 Å.", "In HSE06 some of the charge is in a band at a charge of 0, so that state is left out.", "The defect's own relaxation in HSE06 gained 0.01 eV at +1.", "These further numbers aren't settled. A state at a charge of 0 isn't counted, since some of the charge is in a band. If it is counted, then by HSE06's own states, at +1 and 0, (+1/0) lies 0.43 eV inside the conduction band. The energy of so spread an electron depends on the cell. At its one k-point, the perfect crystal's lowest empty level lies 0.71 eV above the conduction-band bottom, and the electron gains up to 0.10 eV by exchange with itself.", "A shallow level's depth isn't the hybrid's own, since the model takes the mass and permittivity that the study in r²SCAN used. HSE06 often makes so wide a gap too narrow, by a few tenths of an eV or, in the widest, by over 2 eV, so levels may lie further from one edge or both than is given, and one just inside the true gap may be missed."], "on DD-RSH-CAM": ["Our DFT code then relaxed the perfect cell and two of the defect's structures in DD-RSH-CAM, on the same lattice. The perfect cell's atoms moved by up to 0.04 Å, which gained 0.55 eV, and the defect's structures were given the same moves beforehand. The valence-band top and the gap of 4.78 eV are DD-RSH-CAM's by our DFT code for the crystal's own cell, whose atoms were relaxed likewise, but on a k-mesh and with its symmetry kept. That widened the gap by 0.08 eV. DD-RSH-CAM's share of exact exchange falls from 100% at short range to 24% at long range, which is the inverse of the crystal's electronic permittivity, and is half way between at 0.3 Å.", "At each structure's end our DFT code searched for a lower electronic state, with the net spin free. The atoms were held in that search, so it can miss a state that is lower only once they have moved. For the states that count it found none more than 0.03 eV lower.", "With r²SCAN, VASP also relaxed the states that are stable or nearly so in a larger supercell, of 280 atoms whose images lie 16.2 Å apart, and corrected them likewise. That changed their energies by −0.02 eV at +1. DD-RSH-CAM wasn't run in that cell, and its energies at those charges are given the same changes. Any other charge takes the change of the nearest one that was repeated.", "As the Fermi level rises through the gap, the defect's charge goes from +1 to 0. (+1/0) is shallow: no deeper state of its electron was found, and a hydrogen-like model with a calculated band mass of 0.25 free-electron masses binds it by roughly 0.028 eV. No negative state was found to be stable in the gap.", "Counting from the valence-band top, the study from r²SCAN's energies, in HSE06's gap of 3.3 eV, has (+1/0) shallow, about 0.028 eV from the conduction-band bottom by a hydrogen-like model.", "At a charge of +1, it has 6 O at 1.90 to 2.01 Å, where Zn had 6 O at 2.05 to 2.21 Å.", "In DD-RSH-CAM some of the charge is in a band at a charge of 0, so that state is left out.", "The defect's own relaxation in DD-RSH-CAM gained 0.02 eV at +1.", "These further numbers aren't settled. A state at a charge of 0 isn't counted, since some of the charge is in a band. If it is counted, then by DD-RSH-CAM's own states, at +1 and 0, (+1/0) lies 0.15 eV inside the conduction band. The energy of so spread an electron depends on the cell. At its one k-point, the perfect crystal's lowest empty level lies 0.74 eV above the conduction-band bottom, and the electron gains up to 0.40 eV by exchange with itself.", "A shallow level's depth isn't the hybrid's own, since the model takes the mass and permittivity that the study in r²SCAN used. In our tests on oxides of Zn, Cd or main-group metals, DD-RSH-CAM's gap was usually wider than the measured one, in nine of them by 0.7 eV on average. So this gap may be too wide, and levels may lie nearer one edge or both than is given."]}, "run_times": ["HSE06 single point, with a search for lower states, in our DFT code (112 atoms): 18 s on one H100.", "HSE06 relaxation, with a search for lower states, in our DFT code (112 atoms): 21 s on one H200.", "HSE06 band edges of the host in our DFT code (28 atoms): 30 s on 16 vCPUs (AMD EPYC).", "HSE06 relaxation of the host's own cell in our DFT code (28 atoms): 87 s on 8 vCPUs (AMD EPYC).", "HSE06 band edges of the host in our DFT code (28 atoms): 61 s on 8 vCPUs (AMD EPYC).", "HSE06 relaxation, with a search for lower states, in our DFT code, 2 runs (112 atoms): 503 to 786 s each on 16 vCPUs (AMD EPYC).", "DD-RSH-CAM single point, with a search for lower states, in our DFT code (112 atoms): 419 s on 16 vCPUs (AMD EPYC).", "DD-RSH-CAM relaxation, with a search for lower states, in our DFT code, 3 runs (112 atoms): 544 to 1,027 s each on 16 vCPUs (AMD EPYC).", "DD-RSH-CAM band edges of the host in our DFT code (28 atoms): 41 s on 16 vCPUs (AMD EPYC).", "DD-RSH-CAM relaxation of the host's own cell in our DFT code (28 atoms): 169 s on 8 vCPUs (Intel Xeon).", "DD-RSH-CAM band edges of the host in our DFT code (28 atoms): 123 s on 8 vCPUs (AMD EPYC).", "HSE06 single point of a reference in our DFT code, 2 runs (1 to 2 atoms): 11 to 28 s each on 8 vCPUs (AMD EPYC).", "r²SCAN single point, with a search for lower states, in our DFT code, 2 runs (112 atoms): 63 to 78 s each on 16 vCPUs (AMD EPYC, Intel Xeon).", "r²SCAN single point of a reference in our DFT code, 2 runs (1 to 2 atoms): 3 to 6 s each on 8 vCPUs (AMD EPYC)."]}